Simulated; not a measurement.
{"formula": "PuP4O12", "space_group": "P-1", "property": "effective masses", "method": {"name": "r²SCAN without spin–orbit coupling or phonons, as the bare bands' conductivity masses, averaged over each edge's carriers at 300 K", "program": "The DFT code and BoltzTraP2 26.3.1"}, "notes": ["A carrier's mass is the harmonic mean over directions.", "The distance to the next band is the least at one k-point, among the states within 0.1 eV of the edge.", "A density-of-states mass is that of one band with both spins which would hold as many carriers.", "The moments are held in their order, which a real crystal may have lost at 300 K. Another order, even of nearly the same energy, can halve or double a heavy mass.", "Values are capped at 50 mₑ. A heavier mass is only rough, and the interpolation's noise can make it far too light.", "In reality an actinide's 5f bands are much changed by spin–orbit coupling and by correlation, which are left out, so the figures for any edge that is made of them are only a rough guide.", "Coordinates of k are in the reciprocal axes of the conventional cell.", "The remaining notes are on the crystal's structure and ground state.", "A partly filled 5f shell has several states in r²SCAN, and a calculation can end in one that is up to 0.1 eV per atom above the lowest, with another gap and another ranking of the magnetic orders. An order of the 5f electrons can distort a crystal far more here than it really does: in our tests it strained a cubic one by 3.5%.", "r²SCAN puts the filled 5f levels of plutonium too high and the empty ones too low, so the real gap may be much wider than r²SCAN's, as it was by 1.5 to 2 eV in our tests of three dioxides.", "r²SCAN can choose the wrong magnetic order, or give one to a crystal that really has none."], "caution": "Some of these results are doubtful; see the notes after them.", "structure": {"cell": {"a": 8.264, "b": 8.385, "c": 8.63, "alpha": 117.99, "beta": 118.33, "gamma": 90.44}, "sites": [["Pu", "2i", 0.2238, 0.2218, 0.4338], ["P", "2i", 0.0347, 0.4896, 0.7719], ["P", "2i", 0.2592, 0.7427, 0.2233], ["P", "2i", 0.2644, 0.0131, 0.7546], ["P", "2i", 0.4961, 0.7391, 0.7792], ["O", "2i", 0.0555, 0.3666, 0.2601], ["O", "2i", 0.086, 0.3652, 0.6224], ["O", "2i", 0.0919, 0.6421, 0.2178], ["O", "2i", 0.0926, 0.9749, 0.7614], ["O", "2i", 0.2198, 0.9163, 0.2263], ["O", "2i", 0.2256, 0.5916, 0.0007], ["O", "2i", 0.2538, 0.0782, 0.6183], ["O", "2i", 0.3332, 0.8278, 0.692], ["O", "2i", 0.3371, 0.2133, 0.2303], ["O", "2i", 0.3993, 0.5347, 0.6697], ["O", "2i", 0.444, 0.1632, 0.9846], ["O", "2i", 0.4494, 0.758, 0.3861]], "relaxed_in": "r²SCAN", "starting_structure": "a guess, made by putting other elements into another crystal's structure, and relaxing or resizing it with learned potentials"}, "values": {"electron_mass_mₑ": "over 50", "electron_masses_by_direction_mₑ": {"at 7° from [11−1]": "over 50", "at 16° from [111]": "over 50", "at 5° from [1−10]": "over 50"}, "electron_density_of_states_mass_mₑ": 16, "effective_density_of_conduction_states_at_300_K_per_cm3": 1.6e+21, "conduction_bottom_at": "zone-boundary point k = (0, 0, 0.5)", "distance_to_the_next_conduction_band_of_its_spin_eV": 0.0, "distance_to_the_conduction_bottom_of_the_other_spin_eV": 0.93, "hole_mass_mₑ": 10, "hole_masses_by_direction_mₑ": {"at 6° from [1−10]": 5.2, "at 7° from [110]": 10, "normal to the ab plane": "over 50"}, "hole_density_of_states_mass_mₑ": 5.7, "effective_density_of_valence_states_at_300_K_per_cm3": 3.4e+20, "valence_top_at": "zone-boundary point k = (0, 0, 0.5)", "distance_to_the_next_valence_band_of_its_spin_eV": 0.01, "distance_to_the_valence_top_of_the_other_spin_eV": 0.31}, "ground_state": {"method": "r²SCAN", "program": "dft", "energy_above_hull_meV_per_atom": 0, "magnetic_order": "ferromagnetic", "kind_of_order_is_decided_in_this_method": false}, "notes_on_the_results": {"notes": ["Electrons, whose edge lies at the zone-boundary point k = (0, 0, 0.5): 68 mₑ at 7° from [11−1], 150 at 16° from [111] and 480 at 5° from [1−10], with a harmonic mean of 130. Their density-of-states mass, that of one band with both spins which would hold as many carriers as all their valleys do, is 15.8 mₑ. At the edge's own wavevector, the next band of its spin lies 0.05 eV higher. Among the states within 0.1 eV of the edge, that vertical distance falls to zero. The other spin's edge lies about 0.93 eV higher.", "Holes, whose edge lies at the zone-boundary point k = (0, 0, 0.5): 5.17 mₑ at 6° from [1−10], 10.2 at 7° from [110] and 100 normal to the ab plane, with a harmonic mean of 9.96. Their density-of-states mass, that of one band with both spins which would hold as many carriers as all their valleys do, is 5.72 mₑ. At the edge's own wavevector, the next band of its spin lies 0.16 eV lower. Among the states within 0.1 eV of the edge, that vertical distance falls to about 0.01 eV. The other spin's edge lies about 0.31 eV lower.", "HSE06 puts the valence top at zone-boundary point k = (0, 0.5, 0), so the holes' masses may differ from these.", "The gap of these bands, 1.64 eV, is well under HSE06's, 3.33, so their edges may be other states than the real ones, or have other shapes.", "The remaining notes are on the crystal's structure and ground state.", "The crystal's relaxation began in space group C2/m with 34 atoms in the primitive cell, and didn't keep that symmetry.", "The ground state's moments on plutonium are the spins alone, without the orbital moments that spin–orbit coupling brings. The real moments on plutonium, and their order, may be quite different, or they may vanish.", "The magnetic order is undecided, since the lowest states are too close to rank with confidence.", "The gap depends on the order: in r²SCAN and on the same k-points, another state, with opposed spins and no net moment, has a gap that is 0.13 eV wider."], "on_the_method": {"known_error": "We have no test on magnets or on bands as narrow as its electrons' and holes', whose masses depend strongly on the functional, and whose real carriers often hop as small polarons."}}, "run_times": {"this_property": ["r²SCAN single point with band energies, 5 runs (34 atoms, 5×5×5 k-mesh, spin-polarised): from 2.8 min (bands at 290 k-points) to 10 min (bands at 34 k-points) on 16 vCPUs, summing to 27 min.", "BoltzTraP2, band interpolation and Boltzmann transport (34 atoms, 18 bands, 359 irreducible k-points): 9 s on 4 vCPUs (AMD EPYC).", "Together these used 7.3 vCPU-hours."]}}